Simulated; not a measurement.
{"formula": "UFe2B6", "space_group": "Immm", "property": "pair of antisites", "of": {"defect": "B and Fe on each other's sites", "charge": 0}, "method": {"name": "r²SCAN supercell, relaxed in a fixed cell", "program": "dft", "known_error": "It wasn't checked against measurement; in our tests larger cells changed it by up to 0.52 eV, and may change it by more where the two atoms aren't neighbours or leave their sites."}, "notes": ["Two nearby atoms of unlike elements, from among B, Fe and U, were exchanged in an antiferromagnetic supercell of 108 atoms that repeats every 10.4 Å, and all atoms were relaxed in the fixed cell.", "An element's sites are numbered in the order in which the structure lists them.", "The values leave out spin–orbit coupling.", "The remaining notes are on the crystal's structure and ground state.", "A partly filled 5f shell has several states in r²SCAN, and a calculation can end in one that is up to 0.1 eV per atom above the lowest, with another gap and another ranking of the magnetic orders. In our tests, r²SCAN's volumes for metals with moments on uranium ran from 4% too small to 7% too large.", "DFT can miss strong correlation in the 5f bands of uranium, so the real states at the Fermi level may be quite different.", "r²SCAN can give a metal moments that are too large, or that the real one lacks, and can choose the wrong order."], "caution": "Some of these results are doubtful; see the notes after them.", "values": {"energy_to_exchange_two_nearby_atoms_eV": 4.23}, "structure": {"cell": {"a": 3.07, "b": 6.266, "c": 8.272}, "sites": [["U", "2a", 0, 0, 0], ["Fe", "4j", 0.5, 0, 0.3453], ["B", "4h", 0, 0.1442, 0.5], ["B", "8l", 0, 0.2413, 0.3057]], "relaxed_in": "r²SCAN", "starting_structure": "a calculated one from the Materials Project"}, "ground_state": {"method": "r²SCAN", "program": "dft", "energy_above_hull_meV_per_atom": 0, "magnetic_order": "antiferromagnetic", "kind_of_order_is_decided_in_this_method": false}, "notes_on_the_results": {"notes": ["Those differ slightly, which adds to the error of any difference between the runs, and can by itself fail a check.", "The cheapest pair that stays exchanged is B2–Fe (2.05 Å), whose exchange takes 4.23 eV.", "The mean distance to the atoms that were nearest to each site goes from 1.77 to 2.06 Å with Fe on B2's site (3 B, which end at 1.99 to 2.19 Å) and from 2.16 to 2.17 Å with B on Fe's site (9 B and 1 Fe, which end at 1.78 to 2.84 Å). Those atoms are each site's nearest before the swap, and needn't be so afterwards. The distances that shorten by 0.4 Å or more, to under 3.6 Å, are 1 B–U from 3.38 to 2.73 Å, 1 B–Fe from 2.56 to 2.15 Å, 1 B–Fe from 3.24 to 2.35 Å, 2 B–Fe from 3.61 to 2.96 Å, 2 B–Fe from 3.89 to 3.37 Å, 2 B–B from 3.60 to 3.10 Å and 1 more, which may include new bonds. In all, 1 B and 1 Fe move by 0.7 Å.", "The exchanged atoms' moments: Fe +1.8 μB, against −1.5 on its own site. Each is counted in a sphere whose size follows the atom's shortest bond, so part of a change can come from that. It has a net moment of 4.17 μB.", "A learned potential (PET-OMat) gave DFT its first guesses, and found no other low minimum by pushing the atoms around this pair, leaving aside any in which it goes back. Also relaxed: B1–Fe (2.19 Å), 0.38 eV higher; B2–Fe (2.18 Å), 0.52 eV higher; B2–U (4.26 Å), 6.24 eV higher; B1–U (4.23 Å) from a pushed guess, 6.44 eV higher; B1–U (4.23 Å) from its first guess, 6.54 eV higher. Part of that comparison is only on the relaxation's coarser k-points. B2–U (2.75 Å), B1–U (2.71 Å) and B2–U (2.95 Å) don't count, since on relaxing one of the two atoms goes back to its own site. Further pairs were relaxed only with that potential, which puts Fe–U (3.38 Å), Fe–U (3.24 Å) and B1–U (4.32 Å) higher, though it can misrank them.", "The remaining notes are on the crystal's structure and ground state.", "The ground state's moments on uranium are the spins alone, without the orbital moments that spin–orbit coupling brings. The real moments on uranium, and their order, may be quite different, and in many such metals they vanish.", "The magnetic order is undecided, since the lowest states are too close to rank with confidence."]}, "run_times": {"this_property": ["The learned potential PET-OMat, relaxations of a supercell with an antisite pair, 2 runs (108 atoms): 83 s (3 defect positions) and 2.0 min (8 defect positions) on 16 vCPUs (AMD EPYC).", "r²SCAN relaxation in a fixed cell, 3 runs (108 atoms, 3×3×3 k-mesh, spin-polarised): from 70 min (8 steps) to 3.5 h (20 steps) on 16 vCPUs (AMD EPYC), summing to 5.9 h.", "r²SCAN single point, 12 runs (spin-polarised): from 32 s (18 atoms, 1,152 k-points) to 14 min (108 atoms, 192 k-points) on 16 vCPUs (AMD EPYC), summing to 57 min.", "r²SCAN single point (18 atoms, 162 k-points, spin-polarised): 20 s on 4 vCPUs (AMD EPYC).", "r²SCAN relaxation in a fixed cell, 9 runs (108 atoms, 3×3×3 k-mesh, spin-polarised): from 5.5 min (4 steps) to 39 min (34 steps) on 16 vCPUs, summing to 1.9 h.", "r²SCAN single point, with its SCF unconverged (108 atoms, 192 k-points, spin-polarised): 4.0 h on 32 vCPUs (Intel Xeon).", "r²SCAN single point, out of memory (108 atoms, 192 k-points, spin-polarised): 6 s on 32 vCPUs (AMD EPYC).", "r²SCAN single point (108 atoms, 192 k-points, spin-polarised): 3.5 h on 32 vCPUs (Intel Xeon).", "Together these used 381 vCPU-hours.", "Its runs, timed or not, include those on the perfect crystal."]}}